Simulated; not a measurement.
{"step": "TaF* → Ta* + F*", "covered_by": "SiCl*, 4 in the cell, or 2.6 a nm²", "face": "TaSi₂(10-12)", "about": "Part of a network of reactions for the thermal atomic layer deposition of TaSi2 on itself. The slab was cut from the crystal at rev-vdW-DF2's lattice (a = 4.800, c = 6.586 Å), and is 7.6 Å thick, with its lowest 52% of atoms held and Si outermost. In rev-vdW-DF2 it had the lowest surface energy of 24 endings of 6 low-index faces that aren't polar, each in its smallest cell, at chemical potentials midway between those of the film's equilibria with its two neighbouring solids. In rev-vdW-DF2's tests of this slab with Cl, CO and an adatom, a finer k-mesh than the energies' moved an energy of adsorption by up to 0.009 eV (0.6%), a wider cell (where the site was the same) by 0.01 eV (0.7%), and more held layers by 0.06 eV (3.8%), where the percentages are of those energies' mean size.", "method": "Plane-wave PAW DFT in our DFT code. rev-vdW-DF2 made the structures and vibrations, from starts that learned potentials proposed, and r²SCAN+rVV10, optB88-vdW and RPBE are single points on those structures. optB88-vdW is close kin to rev-vdW-DF2, so their agreement shows little. RPBE has no dispersion, so it binds large fragments too weakly, to the slab and to each other. A star marks what is adsorbed. Energies are electronic, with no zero-point energy unless they say so. PET-MAD ran with D3 dispersion. The slab is Ta27Si60, with its lowest 45 atoms held, in a cell of 1.53 nm² by 25 Å, with a dipole correction. Its k-mesh is 2×2 shifted for structures and 3×3 shifted for energies, which are extrapolated from a Gaussian smearing of 0.2 eV. Each energy had a search for lower electronic states. rev-vdW-DF2's also tested for a magnet, and the other methods have spin only where it found one. In a bond or a structure the slab's atoms are marked (s) and the layer's (l), and z is from the slab's highest atom under the layer alone. Atoms count as bonded within 1.22 times the sum of their covalent radii plus 0.1 Å, and hollows of different stacking aren't told apart. Wavenumbers are with the slab held still, so by the reduced mass the stretch of a bond to one of its atoms is too low, by up to about half where that atom is much the lighter. The layer is held still too, so the stretch of a heavy atom's bond to one of its light atoms can be several times too low. The layer's copies are spectators, and whatever the equation names is added to them. Every structure has that same count, which stay whole on the slab but are arranged anew, and its energy is taken against the layer alone, as its own search arranged it, which needn't be the lowest way. What is added can squeeze the spectators into the rest of a small cell, which can cost more than on a wide face at this coverage. Only a metal atom that is added, bare or in a complex, may bond to spectators, and not if one of its ligands is their like. Any other bond to one counts as another species, and so as another step. Whether such a layer would form, or last at a process's temperature, isn't tested here. Each reactant and product is at its lowest found, in a cell of its own with the whole layer.", "the_layer_alone_in_rev-vdW-DF2": {"copies_by_their_bonds": {"Si to 2 Si and 2 Ta": 4}}, "search": "The learned potential PET-MAD began 18 scans and 40 guesses with the bonds half made, tried tops in 64 further arrangements of the spectators, and refined the lowest. DFT tried 4 of its lowest paths, and a lower one may exist. Moves between sites, of the spectators too, are taken to be faster than the step.", "known_errors": ["Against 15 barriers of small molecules on Ru, Rh, Ir and NiAl, derived from measurements (three are those of functionals that match molecular beams, one of them RPBE), the mean absolute error was 0.41 eV (46% of the mean size) in rev-vdW-DF2, 0.50 (55%) in r²SCAN+rVV10, 0.35 (39%) in optB88-vdW and 0.16 (18%) in RPBE. On average rev-vdW-DF2 put the 7 from the gas 0.56 eV (77%) too low, the 5 splittings on the surface 0.29 eV (31%) too low and the 3 recombinations 0.28 eV (22%) too high. In rev-vdW-DF2, 29 differences between them of over 0.2 eV (0.87 on average) were 58% off, and 86% had the right sign. So rev-vdW-DF2 missed our pass mark (0.2 eV and 25%, with differences under 50% off and 85% right in sign). RPBE met it. Trends between faces are barely tested. No measured case had a halogen, a precursor or a large ligand, or was on Mo or a silicide.", "In all 26 whole reactions that were checked against tabulated enthalpies (of metal halides, carbonyls and RuO₄), all four methods put the way from the gaseous precursor to the film too far uphill, by a mean 1.6 to 1.9 eV a molecule (47% to 57% of the mean size). Their spread doesn't show this error, and how it's shared among the steps is unknown.", "That check is of clean faces. Among spectators only two values were checked, water's binding among O on Ru and CO's barrier to burning among O on Rh (with 0.44 of a layer, against the measured 0.5), and the mean absolute error was 0.18 eV (20% of the mean size) in rev-vdW-DF2, 0.33 (37%) in r²SCAN+rVV10, 0.18 (21%) in optB88-vdW and 0.27 (30%) in RPBE. These are too few for a pass.", "A lower arrangement may exist. A fragment that is no step's reactant has seldom had such a start.", "Of 161 random states and tops on covered faces, a search twice as long from another seed found one lower by over 0.1 eV for 29 (18%), by 1.12 eV at most, and only a higher one for 25. It found one for 1 of the 2 that had none.", "In 14 random cases with no spin in the narrower cells, VASP's r²SCAN+rVV10 gave the saddles' heights over their two ends within 0.008 eV of this program's on average (1.0% of their mean size), and 0.04 eV at worst."], "outcome": "The top is a saddle that was converged on DFT's forces, with a negative curvature along its mode. DFT relaxations from its two sides gave the structures before and after it. Those could stop at 0.05 eV/Å, so either may be a shelf and no true minimum.", "top_above_the_reactants_eV": {"covered": {"rev-vdW-DF2": 1.6, "r²SCAN+rVV10": 1.71, "optB88-vdW": 1.59, "RPBE": 1.69, "range": "0.12 eV, 7% of their mean size (0.12 eV without RPBE)"}, "clean": {"rev-vdW-DF2": 1.24, "r²SCAN+rVV10": 1.33, "optB88-vdW": 1.23, "RPBE": 1.32}}, "top_above_the_products_eV": {"covered": {"rev-vdW-DF2": 0.2, "r²SCAN+rVV10": 0.2, "optB88-vdW": 0.2, "RPBE": 0.28, "range": "0.08 eV, 36% of their mean size (0.00 eV without RPBE)"}, "clean": {"rev-vdW-DF2": -0.09, "r²SCAN+rVV10": -0.11, "optB88-vdW": -0.09, "RPBE": -0.05}}, "reaction_energy_eV": {"covered": {"rev-vdW-DF2": 1.4, "r²SCAN+rVV10": 1.5, "optB88-vdW": 1.39, "RPBE": 1.42, "range": "0.11 eV, 8% of their mean size (0.11 eV without RPBE)", "signs": "agree"}, "clean": {"rev-vdW-DF2": 1.33, "r²SCAN+rVV10": 1.44, "optB88-vdW": 1.31, "RPBE": 1.37}}, "rise_of_the_top_from_the_clean_face_eV": {"rev-vdW-DF2": -0.1, "r²SCAN+rVV10": -0.1, "optB88-vdW": -0.13, "RPBE": -0.01, "range": "0.12 eV, of values near zero (0.03 eV without RPBE)", "signs": "too near zero to tell"}, "rates": {"about": "By transition-state theory, at kT/h over the highest in free energy of the top and the two sides, with no tunnelling, diffusion or count of equivalent paths. Where two fragments meet, a constant is per site, and is to be multiplied by both coverages. The adsorbate's atoms vibrate harmonically on a rigid slab, with imaginary modes and those under 50 cm⁻¹ raised to that, which understates the entropy of what is loosely bound. They leave out the layer's own vibrations and the entropy of its arrangements.", "°C": [200, 300, 400], "forward": {"rev-vdW-DF2_zero_point_change_to_the_top_eV": -0.01, "rev-vdW-DF2_prefactor_over_the_top_at_300_°C_per_s": "1.6e+12", "log10_rate_constant_per_s": {"rev-vdW-DF2": [-4.7, -1.8, 0.3], "r²SCAN+rVV10": [-5.9, -2.7, -0.5], "optB88-vdW": [-4.6, -1.6, 0.4], "RPBE": [-5.7, -2.6, -0.4], "range": [1.3, 1.1, 0.9], "range_without_RPBE": [1.3, 1.1, 0.9]}}, "backward": {"rev-vdW-DF2_zero_point_change_to_the_top_eV": -0.01, "rev-vdW-DF2_prefactor_over_the_top_at_300_°C_per_s": "3.0e+12", "log10_rate_constant_per_s": {"rev-vdW-DF2": [10.4, 10.8, 11.1], "r²SCAN+rVV10": [10.4, 10.8, 11.1], "optB88-vdW": [10.5, 10.8, 11.1], "RPBE": [9.7, 10.2, 10.5], "range": [0.8, 0.6, 0.6], "range_without_RPBE": [0.1, 0.0, 0.0]}}}, "in_rev-vdW-DF2": {"apart": {"TaF*": "Ta to 5 Si and 2 Ta", "Ta*": "Ta to 5 Si and 2 Ta", "F*": "F to 1 Si"}, "along_the_path": {"before": {"eV_against_the_top_on_the_structures_mesh": -1.57, "parting_Ta1–F2_Å": 1.88, "bonded": "Ta to 5 Si and 2 Ta"}, "top": {"eV_against_the_top_on_the_structures_mesh": 0.0, "parting_Ta1–F2_Å": 2.66, "bonded": "Ta to 5 Si and 2 Ta; F to 1 Si"}, "after": {"eV_against_the_top_on_the_structures_mesh": -0.15, "parting_Ta1–F2_Å": 3.46, "bonded": "Ta to 5 Si and 2 Ta; F to 1 Si"}}, "at_the_top": {"bonds_to_the_slab_Å": {"Ta1–Si(s)": [2.46, 2.5, 2.58, 2.68, 2.68], "Ta1–Ta(s)": [3.09, 3.11], "F2–Si(s)": [1.72]}, "own_bonds_Å": {"Ta1–F2": 2.66}, "bader_charge_e": -0.11, "bader_charges_e": {"Ta1": 0.76, "F2": -0.86}, "work_function_eV": {"the_layer_alone": 5.17, "with_it": 5.11}, "wavenumbers_cm-1": "97i 92 138 154 156 479", "to_the_nearest_spectators_Å": ["F2–Cl(l) 3.10", "Ta1–Si(l) 4.32", "F2–Si(l) 4.68"], "structure_Å": "Ta1 0.00 0.00 0.74; F2 -0.37 -2.41 1.78; Si(s) -0.19 0.11 -1.71; Ta(s) 0.62 2.62 -0.81; Ta(s) -2.53 -0.85 -0.81; Si(s) 1.65 -1.41 -0.65; Si(s) 2.42 0.92 0.03; Si(s) -0.70 -2.50 0.10; Si(s) -1.77 1.65 0.11; Cl(l) 2.42 -3.61 2.42; Si(l) -4.31 0.20 0.85; Si(l) -0.62 -6.88 0.40"}}, "notes": ["Where a top lies below the reactants or the products, the barrier is only the rise to the higher of those."], "run_times": ["a search for a fragment's layers with the learned potential PET-MAD (129 atoms): 4,605 s on 16 vCPUs (AMD EPYC).", "anneals by molecular dynamics, and relaxations with a learned potential, and not DFT (95 atoms): 38 s on one shared H100.", "relaxations with a learned potential, and not DFT (95 atoms): 1 s on one shared H100.", "rev-vdW-DF2 relaxation of a slab in our DFT code, 5 runs (95 atoms): 64 to 158 s each on 16 vCPUs (AMD EPYC).", "rev-vdW-DF2 single point on a slab in our DFT code, with a search for lower electronic states, 3 runs (95 to 97 atoms): 28 to 901 s each on 16 vCPUs (AMD EPYC, Intel Xeon).", "a search for a fragment's poses with the learned potential PET-MAD (89 atoms): 149 s on 16 vCPUs (AMD EPYC).", "a search for a step's saddles with the learned potential PET-MAD, 2 runs (89 to 97 atoms): 563 to 727 s each on 16 vCPUs (AMD EPYC).", "a search for a fragment's poses among spectators with the learned potential PET-MAD (97 atoms): 425 s on 16 vCPUs (AMD EPYC).", "rev-vdW-DF2 search for a saddle and its ends in our DFT code, with the learned potential PET-MAD choosing the steps (97 atoms): 1,348 s on 16 vCPUs (AMD EPYC).", "r²SCAN+rVV10 single point on a slab in our DFT code, with a search for lower electronic states, 2 runs (95 to 97 atoms): 244 to 330 s each on 16 vCPUs (AMD EPYC, Intel Xeon).", "optB88-vdW single point on a slab in our DFT code, with a search for lower electronic states, 2 runs (95 to 97 atoms): 109 to 119 s each on 16 vCPUs (AMD EPYC, Intel Xeon).", "RPBE single point on a slab in our DFT code, with a search for lower electronic states, 2 runs (95 to 97 atoms): 54 to 127 s each on 16 vCPUs (AMD EPYC, Intel Xeon).", "rev-vdW-DF2 force constants of an adsorbate by finite differences in our DFT code (97 atoms): 318 s on 16 vCPUs (Intel Xeon)."]}